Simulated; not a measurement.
{"formula": "SrIn8Bi6", "space_group": "R-3", "property": "electric field gradients and quadrupole couplings", "method": {"name": "r²SCAN+rVV10", "program": "dft", "known_error": "In our tests on 74 crystals, 83 quadrupole couplings of various elements lay typically 10% from the measured ones, and within 25% four times in five, though small ones can be far off."}, "notes": ["The gradients are for atoms at rest. Vzz is the tensor's principal value of largest size. A coupling is the size of eQVzz/h, for the isotope's tabulated quadrupole moment Q (Stone, IAEA, INDC(NDS)-0833, 2021, and for Bi arXiv:2503.19488). A site's number counts its element's sites in the structure's order. The gradients are calculated with harder PAW data than usual, which can change the gradients at elements other than Bi by about a tenth.", "Spin–orbit coupling is left out, which can move the gradients at and beside In and Bi. In our tests it moved some heavy elements' by next to nothing, and Bi's in Bi₂Se₃ by over half.", "At Sr, In1 and In2, a coarser mesh of k-points may change the gradient by up to a quarter, or by 0.04 × 10²¹ V/m² where it is small."], "structure": {"cell": {"a": 8.843, "c": 21.691}, "sites": [["Sr", "3a", 0, 0, 0], ["In", "6c", 0, 0, 0.3364], ["In", "18f", 0.006, 0.3196, 0.1182], ["Bi", "18f", 0.0051, 0.3536, 0.9259]], "relaxed_in": "r²SCAN+rVV10", "starting_structure": "a calculated one from the Alexandria database"}, "values": {"sites": {"Sr": {"Vzz_1e21_V_per_m2": 1.27, "asymmetry": 0.0, "isotope": "87Sr", "quadrupole_coupling_size_MHz": 9.36, "highest_NQR_line_MHz": 1.56}, "In1": {"Vzz_1e21_V_per_m2": 0.83, "asymmetry": 0.0, "isotope": "115In", "quadrupole_coupling_size_MHz": 15.6, "highest_NQR_line_MHz": 2.59}, "In2": {"Vzz_1e21_V_per_m2": -3.21, "asymmetry": 0.55, "isotope": "115In", "quadrupole_coupling_size_MHz": 60.0, "highest_NQR_line_MHz": 9.75}, "Bi": {"Vzz_1e21_V_per_m2": -24.6, "asymmetry": 0.18, "Vzz_axis": "at 41° to its shortest bond (to In)", "isotope": "209Bi", "quadrupole_coupling_size_MHz": 251, "highest_NQR_line_MHz": 41.7}}}, "ground_state": {"method": "r²SCAN+rVV10", "program": "dft", "energy_above_hull_meV_per_atom": 64, "magnetic_order": "none"}, "notes_on_the_results": {"notes": ["By Löwdin's projections, Bi's p orbital along the axis of Vzz holds 1.18 electrons, and the two across it 1.07 each on average. These counts move charge from anions to cations, so they compare only between sites with like neighbours, and to about 0.03 electron. In our tests an imbalance of under 0.2 electron followed the gradient poorly."]}, "run_times": {"this_property": ["r²SCAN+rVV10 single point with electric field gradients, 2 runs (15 atoms, 800 eV cutoff): 48 s (6×6×6 k-mesh) and 1.8 min (432 k-points) on 16 vCPUs (Intel Xeon).", "r²SCAN+rVV10 single point (15 atoms, 6×6×6 k-mesh): 32 s on 16 vCPUs (Intel Xeon).", "Together these used 51 vCPU-minutes."]}}